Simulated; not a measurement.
{"fragment": "CH2NHC", "formula": "C2H3N", "face": "Ni(111)", "about": "Part of a network of reactions for the thermal atomic layer deposition of Ni on itself. The slab was cut from the crystal at rev-vdW-DF2's lattice (a = 3.497 Å), and is 6.1 Å thick, with its lowest 50% of atoms held. It's a magnet in rev-vdW-DF2, with up to 0.7 μB on an atom, and the learned potentials that proposed its structures take no spin. In rev-vdW-DF2's tests of this slab with Cl, CO and an adatom, a finer k-mesh than the energies' moved an energy of adsorption by up to 0.01 eV (0.8%), a wider cell (where the site was the same) by 0.007 eV (0.4%), and more held layers by 0.01 eV (0.6%), where the percentages are of those energies' mean size. r²SCAN+rVV10 makes the clean slab a stronger magnet than rev-vdW-DF2 does (0.81 μB an atom against 0.65), and can stand apart on it: counted from CH₄ and H₂, it puts a C atom 0.48 eV higher, against at most 0.13 on the pure metals without spin.", "method": "Plane-wave PAW DFT. rev-vdW-DF2 made the structures and vibrations, from starts that learned potentials proposed, and r²SCAN+rVV10, optB88-vdW and RPBE are single points on those structures. optB88-vdW is close kin to rev-vdW-DF2, so their agreement shows little, and RPBE has no dispersion, so it binds large fragments too weakly. A star marks what is adsorbed. Each fragment is alone in its cell on a clean face, where a film that grows is crowded and rough. Energies are electronic, with no zero-point energy unless they say so. The slab is Ni64, with its lowest 32 atoms held, in a cell of 0.85 nm² by 22.5 Å, with a dipole correction. Its k-mesh is 2×2 shifted for structures and 3×3 shifted for energies, which are extrapolated from a Gaussian smearing of 0.2 eV. Each energy had a search for lower electronic states. rev-vdW-DF2's also tested for a magnet, and the other methods have spin only where it found one. Free molecules and solids were relaxed in rev-vdW-DF2 too, in cells and meshes of their own, and each method has one cutoff for them and the slab. Atoms count as bonded within 1.22 times the sum of their covalent radii plus 0.1 Å, and hollows of different stacking aren't told apart. Wavenumbers are with the slab held still, so by the reduced mass the stretch of a bond to one of its atoms is too low, by up to about half where that atom is much the lighter.", "search": "The learned potential PET-MAD relaxed 112 starts, which were made by docking it at random sites. It then tried 64 changes to the lowest. Another learned potential relaxed 144 more starts. DFT relaxed 5 of the proposed structures.", "known_errors": ["Against 9 binding energies of H, O and small molecules on Ru, Rh and Ir, derived from measurements, the mean absolute error was 0.33 eV (29% of the mean size) in rev-vdW-DF2, 0.49 (43%) in r²SCAN+rVV10, 0.33 (29%) in optB88-vdW and 0.29 (25%) in RPBE. In rev-vdW-DF2, all of them were too strong. RPBE's error is mostly that of NH₃ and two alkanes, which it binds too weakly or not at all. In rev-vdW-DF2, 7 differences between them of over 0.2 eV (0.61 on average) were 25% off, and 100% had the right sign. So rev-vdW-DF2 missed our pass mark (0.2 eV and 25%, with differences under 50% off and 85% right in sign). Trends between faces are barely tested. No measured case had a halogen, a precursor or a large ligand, or was on Mo or a compound.", "A random 75 early fragments were searched again, about three times as hard and from another seed. In rev-vdW-DF2 that found a state over 0.1 eV lower (3% of a mean formation energy) in 6 of them, by at most 0.8 eV. The larger ones among them had had about 50 to 65 starts on PET-MAD, where later ones have 112."], "first_starts_that_became_something_else_on_PET-MAD": {"CH2NC* + H*": 3}, "formation_energy_eV": {"reaction": "2 CH4(g) + NH3(g) → CH2NHC* + 4 H2(g)", "rev-vdW-DF2": 2.76, "r²SCAN+rVV10": 3.19, "optB88-vdW": 2.79, "RPBE": 4.03, "range": "1.27 eV, 40% of their mean size (0.43 eV without RPBE)", "signs": "agree"}, "in_rev-vdW-DF2": {"bonded": "C to 3 Ni; N to 1 Ni; C to 1 Ni", "bonds_to_the_slab_Å": {"C1–Ni(s)": [1.82, 1.83, 1.93], "N2–Ni(s)": [2.15], "C4–Ni(s)": [1.97]}, "own_bonds_Å": {"C1–N2": 1.36, "N2–H3": 1.02, "N2–C4": 1.47, "C4–H5": 1.1, "C4–H6": 1.1}, "bader_charge_e": -0.43, "bader_charges_e": {"C1": 0.03, "N2": -1.09, "H3": 0.41, "C4": 0.15, "H5": 0.03, "H6": 0.04}, "work_function_eV": {"clean": 5.33, "with_it": 4.42}, "d_band_centre_of_the_bonded_atoms_when_clean_eV": -1.46, "moment_of_the_cell_μB": {"clean": 41.45, "with_it": 39.3}, "largest_move_of_a_slab_atom_Å": 0.19, "wavenumbers_cm-1": "119 210 239 370 446 479 560 568 657 903 1015 1137 1210 1340 1414 2941 3024 3362", "poses_and_their_eV_above_it_on_the_structures_mesh": [["C to 3 Ni; N to 1 Ni; C to 1 Ni", 0.0], ["C to 3 Ni; N to 1 Ni; C to 1 Ni", 0.03]], "structure_Å": "C1 0.00 0.00 1.18; N2 1.04 0.15 2.05; H3 1.03 0.89 2.76; C4 2.09 -0.87 2.06; H5 2.97 -0.49 2.60; H6 1.72 -1.81 2.51; Ni(s) 1.29 0.87 0.04; Ni(s) -0.05 -1.39 0.00; Ni(s) -1.26 0.82 0.15; Ni(s) 2.48 -1.33 0.19"}, "run_times": ["a search for a fragment's poses with the learned potential PET-MAD (70 atoms): 659 s on 16 vCPUs (Intel Xeon).", "relaxations with a learned potential, and not DFT (70 atoms): 14 s on one shared H100.", "rev-vdW-DF2 relaxation of a slab, 6 runs (64 to 70 atoms): 78 to 1,058 s each on 16 vCPUs (AMD EPYC, Intel Xeon).", "rev-vdW-DF2 single point on a slab, with a search for lower electronic states, 3 runs (64 to 70 atoms): 145 to 542 s each on 16 vCPUs (AMD EPYC, Intel Xeon).", "r²SCAN+rVV10 single point on a slab, with a search for lower electronic states, 2 runs (64 to 70 atoms): 550 to 1,192 s each on 16 vCPUs (Intel Xeon).", "optB88-vdW single point on a slab, with a search for lower electronic states, 2 runs (64 to 70 atoms): 158 to 172 s each on 16 vCPUs (AMD EPYC).", "RPBE single point on a slab, with a search for lower electronic states, 2 runs (64 to 70 atoms): 316 to 377 s each on 16 vCPUs (Intel Xeon).", "rev-vdW-DF2 force constants of an adsorbate by finite differences in the DFT code (70 atoms): 985 s on 16 vCPUs (AMD EPYC)."]}